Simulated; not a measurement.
{"material": "V₃Si on AlN(000-1)", "family": "contacts to nitride semiconductors", "design": {"semiconductor": "AlN", "face": "(000-1)", "contact": "V3Si"}, "name": "V₃Si on AlN(000-1)", "semiconductor": "AlN", "semiconductor_face": "(000-1)", "contact": "V3Si", "contact_structure": "A15", "contact_space_group": "Pm-3n", "spin": "none, so any magnetic order is left out", "terminating_element": null, "segregated_element": null, "method": "Periodic cells of alternating semiconductor and contact, each with two interfaces and its own orientation of the contact, which takes the strain. The learned potential PET-MAD chose each cell's endings and arrangement. Our DFT code then relaxed all but the semiconductor's middle in r²SCAN (PAW, 480 eV). A barrier joins r²SCAN's Fermi level to the bulk's HSE06 band edges through the electrostatic potential in that middle, with spin–orbit coupling in the valence edge. It is the named face's, and the interface energy is the mean of that face's and the opposite one's. The interface energy is against the bulk semiconductor and the strained contact, whose strain energy is the learned potential's, at the chemical potentials given, which are in the middle of any range that is left free, and against the pure element for any added atoms. That with no reservoir has each cell at the potentials that favour it least, of those that the two crystals allow. A relaxation has settled once its forces are under 0.12 eV/Å and the next step promises under 0.03 eV, or once they are under 0.35 eV/Å and two steps have gained under 0.03 eV.", "check_against_measurements": {"summary": "This method failed its comparison with measurements on such contacts. Against published electron barriers of 13 contacts on GaN and AlN, it was 1.16 eV off (root mean square), though studies of n-type and p-type layers differ by more than that among themselves. Within one study, the difference between two contacts was 1.00 eV off, which is worse than the 0.42 eV of predicting none. AlGaN₂, BN, most compounds and interface energies are unchecked. That comparison came before the search was made to favour stoichiometric faces, and a rerun of most of its cases was still worse than predicting none. The calculated gaps of GaN and AlN are 3.15 and 5.61 eV, against a measured 3.43 (Liu et al., MRS Proceedings) and 6.02 (Physical Review B 82, 075208, 2010). So these values are this method's, and aren't known to be a real contact's.", "properties": {}}, "notes": ["with one cell, the barrier is that of the arrangement found, and another search could give a different one", "on this polar face the barrier is rough, as the potential's slope in the semiconductor's middle is followed in a straight line to the face", "every interface is clean and at 0 K; the search lets the outer 3 to 4 Å of each crystal mix, which for a reactive metal can take up most or all of the contact, as that may be only 11 Å thick", "the search is short and can miss the lowest arrangement, and the barriers have no image lowering or band bending", "the k-mesh is shifted to leave out the zone's centre, so states at a band's very edge aren't sampled; a negative barrier means that the Fermi level lies in the band, and its size is rough", "VASP supplied the band edges' small steps from the k-mesh to the true extrema, and the spin–orbit shift", "in choosing the cells, any more or less N than a stoichiometric face has was priced at whichever end of the semiconductor's range of chemical potentials favours it least", "the search could add or remove outer atoms, so the element that meets the contact needn't be the one that usually ends this face"], "electron_barrier_eV": 2.43, "hole_barrier_eV": 3.18, "hse06_band_gap_eV": 5.61, "interface_energy_J_per_m2": 1.87, "interface_energy_with_no_reservoir_J_per_m2": 2.5, "values_are": "means over the cells", "cells_without_a_result": 0, "barrier_standard_error_eV": 0.27, "barrier_standard_error_is": "from the 0.27 eV by which such a contact's cells usually scatter", "chemical_potentials_against_the_elements_eV": {"Al": -1.63, "N": -1.63, "V": -0.34, "Si": -1.01}, "cells": [{"contact_face": "(111)", "contact_strains_percent": [-6.1, -6.1], "area_angstrom2": 33.4, "formula": "Al36N37Si10V27", "electron_barrier_eV": 2.43, "hole_barrier_eV": 3.18, "interface_energy_J_per_m2": 1.87, "rough_electron_barrier_at_the_opposite_face_eV": 2.76, "k_mesh": [6, 6, 1], "largest_force_eV_per_angstrom": 0.033, "relaxation_settled": true, "thickest_mixed_layer_angstrom": 0.0, "contact_atoms": 37, "contact_atoms_over_3.6_angstrom_from_the_semiconductors": 24, "structure_from_the_learned_potential": {"lattice_angstrom": [[6.212, 0.0, 0.0], [3.106, 5.38, 0.0], [3.103, 1.797, 36.955]], "species": ["Si", "V", "V", "V", "Si", "V", "V", "V", "Si", "N", "Al", "Al", "Al", "Al", "N", "N", "N", "N", "Al", "Al", "Al", "Al", "N", "N", "N", "N", "Al", "Al", "Al", "Al", "N", "N", "N", "N", "Al", "Al", "Al", "Al", "N", "N", "N", "N", "Al", "Al", "Al", "Al", "N", "N", "N", "N", "Al", "Al", "Al", "Al", "N", "N", "N", "N", "Al", "Al", "Al", "Al", "N", "N", "N", "N", "Al", "Al", "Al", "Al", "N", "N", "N", "N", "Al", "Al", "Al", "Al", "N", "N", "N", "N", "Si", "V", "V", "V", "Si", "V", "V", "V", "Si", "V", "V", "V", "Si", "V", "V", "V", "Si", "V", "V", "V", "Si", "V", "V", "V", "Si", "V", "V", "V"], "cartesian_positions_angstrom": [[4.664, 2.685, -15.298], [5.366, 0.44, -14.595], [6.258, 4.413, -14.594], [2.368, 3.2, -14.594], [1.559, 0.893, -14.176], [4.067, 4.169, -13.161], [3.682, 1.427, -13.16], [6.247, 2.463, -13.156], [7.769, 4.481, -12.541], [4.663, 2.687, -12.089], [7.746, 2.741, -10.272], [9.282, 5.338, -10.268], [6.266, 5.368, -10.267], [4.66, 2.69, -10.223], [1.554, 0.896, -9.768], [3.103, 3.57, -9.641], [6.2, 3.595, -9.64], [4.675, 0.902, -9.64], [1.553, 0.897, -7.774], [3.105, 3.582, -7.729], [4.663, 0.898, -7.728], [6.209, 3.589, -7.728], [0.01, 0.002, -7.183], [1.55, 2.68, -7.182], [3.099, 0.007, -7.182], [4.659, 2.69, -7.166], [0.005, 0.001, -5.264], [7.765, 2.685, -5.263], [6.209, 5.382, -5.263], [4.66, 2.69, -5.258], [4.66, 0.894, -4.692], [6.213, 3.587, -4.692], [1.553, 0.896, -4.685], [3.104, 3.586, -4.691], [4.659, 0.897, -2.781], [6.212, 3.586, -2.781], [1.553, 0.897, -2.781], [3.106, 3.586, -2.781], [0.0, 0.0, -2.193], [7.765, 2.69, -2.193], [6.212, 5.38, -2.193], [4.659, 2.69, -2.193], [0.0, 0.0, -0.294], [7.765, 2.69, -0.294], [6.212, 5.38, -0.294], [4.659, 2.69, -0.294], [4.659, 0.897, 0.294], [6.212, 3.586, 0.294], [1.553, 0.897, 0.294], [3.106, 3.586, 0.294], [4.659, 0.897, 2.193], [6.212, 3.586, 2.193], [1.553, 0.897, 2.193], [3.106, 3.586, 2.193], [0.0, 0.0, 2.781], [7.765, 2.69, 2.781], [6.212, 5.38, 2.781], [4.659, 2.69, 2.781], [0.001, 0.002, 4.672], [7.768, 2.689, 4.672], [6.211, 5.378, 4.672], [4.66, 2.69, 4.671], [4.656, 0.896, 5.28], [6.213, 3.584, 5.28], [1.553, 0.896, 5.288], [3.108, 3.588, 5.28], [3.11, 3.594, 7.163], [6.216, 3.579, 7.163], [4.65, 0.896, 7.163], [1.553, 0.897, 7.176], [4.659, 2.69, 7.78], [6.201, 0.007, 7.786], [1.565, 2.696, 7.787], [6.212, 5.366, 7.786], [4.66, 2.69, 9.656], [6.164, 0.016, 9.662], [1.593, 2.725, 9.663], [6.226, 5.328, 9.663], [1.554, 0.895, 10.178], [6.233, 3.541, 10.289], [4.614, 0.901, 10.29], [3.135, 3.625, 10.29], [1.555, 0.894, 11.944], [6.093, 3.095, 12.227], [3.588, 3.729, 12.228], [4.296, 1.248, 12.228], [7.763, 4.482, 13.342], [6.239, 0.936, 13.803], [5.382, 4.931, 13.806], [2.354, 2.194, 13.802], [4.66, 2.688, 14.426], [3.094, 4.464, 15.262], [6.98, 3.151, 15.261], [3.901, 0.446, 15.261], [1.552, 0.894, 15.911], [5.41, 4.004, 16.632], [3.145, 2.679, 16.633], [5.422, 1.38, 16.635], [7.766, 4.481, 17.359], [3.059, 0.895, 18.064], [3.908, 4.969, 18.066], [7.012, 2.2, 18.066], [4.66, 2.688, 18.777], [5.427, 0.411, 19.491], [6.25, 4.489, 19.491], [2.304, 3.163, 19.494], [1.556, 0.895, 20.22], [6.207, 2.686, 20.865], [3.888, 1.35, 20.865], [3.89, 4.028, 20.866]]}, "structure_relaxed_in_r2scan": {"lattice_angstrom": [[6.212, 0.0, 0.0], [3.106, 5.38, 0.0], [3.101, 1.787, 36.912]], "species": ["Si", "V", "V", "V", "Si", "V", "V", "V", "Si", "N", "Al", "Al", "Al", "Al", "N", "N", "N", "N", "Al", "Al", "Al", "Al", "N", "N", "N", "N", "Al", "Al", "Al", "Al", "N", "N", "N", "N", "Al", "Al", "Al", "Al", "N", "N", "N", "N", "Al", "Al", "Al", "Al", "N", "N", "N", "N", "Al", "Al", "Al", "Al", "N", "N", "N", "N", "Al", "Al", "Al", "Al", "N", "N", "N", "N", "Al", "Al", "Al", "Al", "N", "N", "N", "N", "Al", "Al", "Al", "Al", "N", "N", "N", "N", "Si", "V", "V", "V", "Si", "V", "V", "V", "Si", "V", "V", "V", "Si", "V", "V", "V", "Si", "V", "V", "V", "Si", "V", "V", "V", "Si", "V", "V", "V"], "cartesian_positions_angstrom": [[4.663, 2.693, -15.282], [5.385, 0.444, -14.566], [6.25, 4.444, -14.562], [2.355, 3.193, -14.567], [1.558, 0.902, -14.156], [4.055, 4.202, -13.1], [3.662, 1.41, -13.097], [6.276, 2.468, -13.099], [7.773, 4.486, -12.491], [4.662, 2.693, -12.096], [7.726, 2.736, -10.301], [9.295, 5.321, -10.298], [6.272, 5.389, -10.3], [4.659, 2.69, -10.214], [1.552, 0.896, -9.758], [3.092, 3.551, -9.634], [6.19, 3.615, -9.635], [4.695, 0.902, -9.634], [1.553, 0.896, -7.801], [3.1, 3.576, -7.747], [4.67, 0.896, -7.747], [6.206, 3.596, -7.748], [0.012, -0.005, -7.174], [1.543, 2.68, -7.174], [3.103, 0.012, -7.174], [4.659, 2.689, -7.158], [0.005, -0.001, -5.273], [7.762, 2.685, -5.273], [6.21, 5.384, -5.273], [4.659, 2.69, -5.265], [4.661, 0.895, -4.681], [6.212, 3.589, -4.681], [1.553, 0.896, -4.677], [3.103, 3.585, -4.681], [4.659, 0.897, -2.781], [6.212, 3.586, -2.781], [1.553, 0.897, -2.781], [3.106, 3.586, -2.781], [0.0, 0.0, -2.193], [7.765, 2.69, -2.193], [6.212, 5.38, -2.193], [4.659, 2.69, -2.193], [0.0, 0.0, -0.294], [7.765, 2.69, -0.294], [6.212, 5.38, -0.294], [4.659, 2.69, -0.294], [4.659, 0.897, 0.294], [6.212, 3.586, 0.294], [1.553, 0.897, 0.294], [3.106, 3.586, 0.294], [4.659, 0.897, 2.193], [6.212, 3.586, 2.193], [1.553, 0.897, 2.193], [3.106, 3.586, 2.193], [0.0, 0.0, 2.781], [7.765, 2.69, 2.781], [6.212, 5.38, 2.781], [4.659, 2.69, 2.781], [-0.0, 0.002, 4.68], [7.767, 2.689, 4.68], [6.21, 5.378, 4.68], [4.659, 2.69, 4.679], [4.656, 0.897, 5.269], [6.214, 3.583, 5.269], [1.553, 0.896, 5.277], [3.108, 3.589, 5.269], [3.112, 3.594, 7.167], [6.216, 3.577, 7.167], [4.649, 0.898, 7.167], [1.553, 0.896, 7.18], [4.659, 2.69, 7.759], [6.2, 0.009, 7.762], [1.567, 2.695, 7.762], [6.21, 5.365, 7.762], [4.659, 2.69, 9.666], [6.158, 0.019, 9.662], [1.598, 2.727, 9.662], [6.222, 5.323, 9.662], [1.554, 0.896, 10.15], [6.235, 3.535, 10.257], [4.604, 0.902, 10.258], [3.139, 3.631, 10.257], [1.555, 0.896, 11.919], [6.108, 3.121, 12.22], [3.561, 3.728, 12.221], [4.308, 1.219, 12.22], [7.764, 4.484, 13.356], [6.232, 0.918, 13.769], [5.407, 4.935, 13.772], [2.337, 2.217, 13.77], [4.66, 2.689, 14.433], [3.104, 4.462, 15.25], [6.973, 3.147, 15.248], [3.898, 0.456, 15.25], [1.553, 0.895, 15.893], [5.406, 4.016, 16.608], [3.134, 2.677, 16.606], [5.435, 1.372, 16.608], [7.765, 4.482, 17.354], [3.057, 0.902, 18.045], [3.915, 4.973, 18.048], [7.007, 2.196, 18.046], [4.659, 2.69, 18.75], [5.42, 0.424, 19.496], [6.24, 4.487, 19.497], [2.314, 3.156, 19.496], [1.552, 0.894, 20.196], [6.209, 2.697, 20.86], [3.895, 1.342, 20.86], [3.873, 4.027, 20.86]]}}], "notes_on_the_results": {"notes": ["the search could add or remove atoms at the chemical potentials given, as if from a reservoir, and the interface energy includes what that gained; had the two crystals been their only source, with pure elements left over, the same cells would give 2.50 J/m², or less if those elements reacted in turn"]}, "run_times": ["structure search with the learned potential PET-MAD (110 atoms): 679 s on 16 vCPUs (AMD EPYC).", "r²SCAN relaxation in our DFT code (110 atoms): 263 s on 16 vCPUs (AMD EPYC).", "r²SCAN single point in our DFT code (110 atoms): 392 s on 16 vCPUs (AMD EPYC)."]}